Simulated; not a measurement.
{"film": "Mo", "face": "Mo(111)", "precursor": "MoCp(CO)2(NO)", "co_reactants": ["N2H4"], "abbreviations": {"CpH": "cyclopentadiene, C5H6", "Cp": "cyclopentadienyl, C5H5"}, "about": "A calculated cycle of thermal atomic layer deposition (ALD), in growth on one face of the film itself, so it says nothing of nucleation on another material. Its values are calculated, and use a measurement only where they say so. The precursor and the process may never have been tried, and volatility wasn't calculated. * marks an adsorbed species, (g) a gas and (s) a solid. Formulas show which atoms are joined, and no multiple bonds.", "caveat": "In rev-vdW-DF2's tests of this slab with Cl, CO and an adatom, a finer k-mesh than the energies' moved an energy of adsorption by up to 0.03 eV (1.5%), a wider cell (where the site was the same) by 0.010 eV (0.6%), and more held layers by 0.06 eV (3.7%), where the percentages are of those energies' mean size.", "series": ["Thermal ALD on Mo(111) with N2H4, in which the metal's precursor changes", "Thermal ALD on Mo(111) from MoCp(CO)2(NO), in which the co-reactant changes", "Thermal ALD from MoCp(CO)2(NO) and N2H4, in which the film or its face changes"], "conditions": "MoCp(CO)2(NO) at 10 Pa for 2 s, then N2H4 at 100 Pa for 10 s, each followed by 5 s in vacuum.", "method": {"slab": "The slab was cut from the crystal at rev-vdW-DF2's lattice (a = 3.149 Å), and is 9.7 Å thick, with its lowest 50% of atoms held. In rev-vdW-DF2 its surface energy is 8% above that of the lowest face that was tried, (110).", "dft": "Plane-wave PAW DFT in our DFT code. Each adsorbed fragment and each step was calculated alone on a slab about 11 to 14 Å wide. Learned potentials proposed poses and paths, and rev-vdW-DF2 gave the structures and the adsorbates' harmonic vibrations. r²SCAN+rVV10, optB88-vdW and RPBE are single points on those. optB88-vdW is close kin to rev-vdW-DF2, so their agreement shows little. RPBE has no dispersion, and can leave a molecule unbound on those structures, which acts as a false barrier to its landing, so its kinetics means little for bulky precursors.", "network": "The steps were listed by rule: the loss of each ligand, the scissions of small fragments, chosen transfers of H and of ligands, and the ways to volatile products. A step outside that list may be faster. A metal complex or silane that any of our cycles doses is taken only in the pose in which it lands, even where a step makes it on the face. Some have a form that is lower by 0.2 to about 2 eV, so such a step can be far too slow. A larger ligand breaks down only by the one or two routes that a rough search with the learned potential PET-MAD found easiest, and takes H in one order. That choice matters: for one Ru precursor, adding other cycles' carbon fragments cut the growth 7 to 600 times, and the precursor's own deposition thousands of times.", "rates": "Harmonic transition-state theory, on the adsorbates' own modes less a saddle's lowest, with those under 50 cm⁻¹ raised to that, and ideal gases with their full entropy. There's no tunnelling, and equivalent paths count once. Diffusion and a molecule's landing in its adsorbed state are assumed to have no barrier. An atom joins or leaves a solid, with no barrier, as a bare adatom. On a flat face a lone one usually lies well above the solid, so the last ligand may leave more easily at a real step or island. A metal atom can also do so with one of the face's O, as at a kink, and in a further run with one halogen. Either can give etching, which may or may not be real. Where DFT's layers of a compound film's own elements, or of Al or Zn, gather into islands, atoms also pass straight between those and the solids, which can speed etching as well as growth, though a step's values are a lone adatom's. Other atoms first have to leave theirs.", "simulation": "Our own mean-field rate equations, with 15 sites a nm² and nothing fitted to measurements, ran from the clean face for up to 100 cycles. Residues can go on building up for thousands, so even a growth that isn't marked as still changing may later fall, or stop. By-products never return, one with a metal, Si or B but no C or H leaves no faster than its vapour pressure in that functional allows (where it isn't also a reactant, and the calculated solids and 100 Pa of O2 can make it up; RPBE's is often many powers of ten above the others', and can give false etching), and the face keeps its structure. In a cycle, residues stay on top and block the face, and a solid that their chemical potentials favour is only noted. The precursor was also run by itself, on the steps that all its cycles on this face share, and once more with its metal's carbides, nitrides, oxides and phosphides free to grow and one atomic layer of the film within reach. Any carbon of its own can also become graphite, with no barrier, in a third such run, and in no other. In those three its own O, and its N except on a nitride, are crowded as its other fragments are. No other solid has a surface of its own, so the model can miss the growth of an oxide that ends a real window. The cycles ended sooner only where they repeated exactly, or were very slow to integrate. Any others are marked as still changing if their deposit varied by over 5% plus 0.005 atoms a nm² in the last 30, unless they swing. A swing's mean can depend on the time steps. Bare foreign adatoms that are under 1e-20 a site name no solid, unless the face also holds islands of them, or bare carbon chains.", "crowding": "A fragment's binding weakens as in DFT's layers of it, or of one with the same two or more atoms other than H, and steeply beyond the densest, which a small cell can make too sharp for a large ligand. Any other, and NH3, is raised by the layer's spreading pressure times its van der Waals footprint, and if it's volatile by at most its binding. Any attraction in DFT's layers is left out, unless single atoms gather into islands. A gas with a calculated vapour pressure counts as volatile above 1e-4 Pa, a sharp switch that can itself start or stop the growth. Only this cycle's own layers lend their curves, so another cycle on this face may crowd the same fragment differently. A molecule that may lie on top of the layer takes almost no room, so one that evaporates slowly can pile up past a layer. A metal complex's saddle is raised as its reactants are, and any other by the mean of its two sides. There are no hydrogen bonds between unlike species, so NH3 and H2O are hindered too much. In 5678 of our rev-vdW-DF2 calculations of a fragment or a saddle in a layer of another, made after this rule was chosen, the mean rise was 0.52 eV, and 0.80 eV by this rule, whose mean error was 0.50 eV (77% of the rises' mean size). 40% of those layers were of O, CO, Cl or F, and 75% on pure metals. A full layer can jam, since a step's products need their whole size in it, which can give a false lack of growth. Growth can be very sensitive to those sizes: making one residue 7% smaller cut one cycle's a hundredfold, and giving fragments that differ only in H their own sizes, in place of one, moved some onsets by over 200 K, in several functionals alike. The model also assumes that H crowds only H, that bare metal atoms crowd only each other, that a co-reactant's own O, N, halogen, Si, B, Al or Zn species crowd only each other (but for O beside a halide or oxide precursor), and that all the rest crowd each other. In DFT's layers those groups do crowd each other. The assumption stands in for a real layer's defects and for reactions on top of it, so the groups' amounts can add up to more than a real face holds. One further run has a single group. Where a layer was calculated in two cells, and its lone fragment binds more strongly in the wider one than in the narrower, that gain is left out, as is any smaller repulsion."}, "checks_against_measurements": ["This model missed our pass mark against published processes (70% of each outcome right, and temperatures within 50 K, better than guessing their median and 75% in order). So did an earlier version, whose cases guided its changes. It ran at its own doses, on flat faces, and is fitted to no case, but wasn't built blind to any. Growth counted, self-limited or not, at any temperature that the paper tried, unless one foreign solid stayed favoured. The figures are rev-vdW-DF2's. Its new cases are too few for a pass. Of 6 processes that grew the metal, it grew it in 3, but all of those are just old cases with one more dose. In 6 that grew an oxide or a nitride, it grew no metal, but nothing else either. For 7 precursors, its temperatures of decomposition were a mean 219 K from the published ones (42% of the absolute temperature; +162 K with its sign), or 120 K (23%; +40 K) if their carbon can become graphite, against 85 K for guessing their median. Many of the published ones are only upper bounds, and one is disputed. On the old cases, which are no test of the changes, it grew the metal in 19 of the 24 that did (RPBE in 4, and rev-vdW-DF2 in 2 if every adsorbate crowds every other), and wrongly in 3 of the 11 that didn't. It was off by 78 K (16%; +58 K) in 18 lowest reported temperatures of growth, against 47 K for guessing, and by 267 K (50%; +255 K) in 8 of decomposition, or 126 K (24%; +37 K) with graphite, against 86 K. Temperatures outside 50 to 650 °C count as those ends, and without graphite 9 of the 15 precursors didn't decompose below 650 °C. Most of the processes that grew the metal burn the ligands of Ru, Rh or Ir, and none confirms the model's growth from a chloride, or of a silicide or an aluminide.", "The model also missed our pass mark on published processes for Co, Cu, Ni, Pt, W and four nitrides, with no silicide or aluminide among them. They were listed beforehand, but the model was then changed after runs on closely related cycles, and a few weren't calculated. In rev-vdW-DF2 it grew the metal in 13 of 15 that did (7 if every adsorbate crowds every other, and 4 in RPBE), though two of those were only a Cu precursor's own decomposition. The count stayed at 13 until more of nitrogen's steps were added, which made it 14, but that came after these results had been seen, so the gain is no test. It grew the metal in just 2 of 12 more that had been set aside as poorer tests. It grew a conducting nitride in 2 of 10 that did, and only from 450 °C. Of 28 that gave an oxide, another nitride or nothing, it wrongly grew the conductor in 11 (4 with that crowding), and nothing in 14. With O₂ or O₃ as the only co-reactant, all 12 processes of Co, Cu, Ni and W really gave oxides, but it gave the metal in 7. It was off by a mean 122 K (23% of the absolute temperature; +89 K with its sign) in 11 lowest reported temperatures of growth, most of all on the nitrides, against 79 K for guessing their median. In 11 temperatures of decomposition, many only bounds and none on Cu or Ni, it was off by 264 K (51%; +264 K), or 135 K (26%; +84 K) with graphite, against 66 K. Those figures count as 650 °C the 2 that didn't grow below that, and the 7 that didn't decompose (1 with graphite).", "Against the tabulated enthalpies of 26 whole reactions of 12 precursors (halides, carbonyls and RuO₄), for each molecule of precursor, the mean absolute error was 1.57 eV (47% of the mean size) in rev-vdW-DF2, 1.59 (47%) in r²SCAN+rVV10, 1.94 (57%) in optB88-vdW and 1.76 (52%) in RPBE. Every one was too far uphill in every method, so the methods' spread doesn't show this error. VASP repeated three of them in all but RPBE, and was a further 0.05 to 0.36 eV uphill (2% to 13% of the error). In rev-vdW-DF2, 93 differences between them of over 0.3 eV (5.1 on average) were 15% off, and 95% had the right sign. So rev-vdW-DF2 missed our pass mark (0.5 eV and 15%). For 3 that burn two precursors' ligands, the mean absolute error was 5.53 eV (8.9% of the mean size) in rev-vdW-DF2, 4.46 (7.1%) in r²SCAN+rVV10, 5.67 (9.1%) in optB88-vdW and 4.88 (7.8%) in RPBE. So rev-vdW-DF2 missed our pass mark (the same).", "Against 15 barriers of small molecules on Ru, Rh, Ir and NiAl, derived from measurements (three are those of functionals that match molecular beams, one of them RPBE), the mean absolute error was 0.41 eV (46% of the mean size) in rev-vdW-DF2, 0.50 (55%) in r²SCAN+rVV10, 0.35 (39%) in optB88-vdW and 0.16 (18%) in RPBE. On average rev-vdW-DF2 put the 7 from the gas 0.56 eV (77%) too low, the 5 splittings on the surface 0.29 eV (31%) too low and the 3 recombinations 0.28 eV (22%) too high. In rev-vdW-DF2, 29 differences between them of over 0.2 eV (0.87 on average) were 58% off, and 86% had the right sign. So rev-vdW-DF2 missed our pass mark (0.2 eV and 25%, with differences under 50% off and 85% right in sign). RPBE met it. Trends between faces are barely tested. No measured case had a halogen, a precursor or a large ligand, or was on Mo or a silicide.", "Against 9 binding energies of H, O and small molecules on Ru, Rh and Ir, derived from measurements, the mean absolute error was 0.33 eV (29% of the mean size) in rev-vdW-DF2, 0.49 (43%) in r²SCAN+rVV10, 0.33 (29%) in optB88-vdW and 0.29 (25%) in RPBE. In rev-vdW-DF2, all of them were too strong. RPBE's error is mostly that of NH₃ and two alkanes, which it binds too weakly or not at all. In rev-vdW-DF2, 7 differences between them of over 0.2 eV (0.61 on average) were 25% off, and 100% had the right sign. So rev-vdW-DF2 missed our pass mark (0.2 eV and 25%, with differences under 50% off and 85% right in sign). Trends between faces are barely tested. No measured case had a halogen, a precursor or a large ligand, or was on Mo or a compound."], "this_network": {"fragments": 80, "steps": {"with a saddle": 119, "with no saddle on their lowest proposed path": 1, "with an estimated top": 4, "dropped, since a fragment of theirs falls apart by itself": 1}, "layers": 18}, "how_steps_are_given": "Each functional's list is the reaction energy and the barrier (electronic, in eV), and log10 of the rate constant per second at 200, 300 and 400 °C. All are for the bare face, and count from reactants that lie apart, so crowding changes them. A rate is the constant times each reactant's coverage, and a landing's is for one site at its dose's pressure. The bonds and the prefactor are rev-vdW-DF2's, and the prefactor goes with the electronic barrier at 300 °C. The lists of fastest steps rank only scissions, chosen transfers and desorption, and not additions or most other reverse steps, which may be faster.", "cycle": {"simulation": "rev-vdW-DF2's at 400 °C", "outcome": "no growth of Mo, with solid Mo2C favoured", "route": "A closed route for one unit of film, which doesn't run at any useful rate. It's pieced together from the commonest steps in any of that simulation's cycles, with a preference for taking up a co-reactant and for ordinary by-products.", "net": {"reaction": "MoCp(CO)2(NO)(g) + 1/12 N2H4(g) → Mo(s) + 5/6 CpH(g) + 17/6 CO(g) + 7/12 N2(g) + 1/6 H2O(g)", "electronic energy, and free energy at 200, 300 and 400 °C with each gas at 1 bar, in eV": {"rev-vdW-DF2": [1.85, -0.74, -1.23, -1.72], "r²SCAN+rVV10": [1.89, -0.7, -1.19, -1.68], "optB88-vdW": [1.76, -0.83, -1.32, -1.8], "RPBE": [1.4, -1.19, -1.68, -2.17]}, "agreement": "The functionals agree on the sign at 300 °C, where they differ by up to 0.49 eV, or 36% of its mean size.", "by_other_methods": {"about": "Enthalpy at 298 K, partly from measurement. The gases and the solid's free atoms are in each method, in Gaussians, with rev-vdW-DF2's vibrations. The atoms condense by their elements' measured enthalpies of sublimation (CRC Handbook, 2000), and a compound forms from its elements in rev-vdW-DF2. It has no spin–orbit coupling, whose lowering of a heavy atom would put deposition further downhill. No rate or simulation uses it. Against the tabulated enthalpies of 12 reductions of gaseous halides and oxides by H₂, the mean absolute error was 0.46 eV (20% of the mean size) in ωB97M-V, 0.55 (23%) in ωB97M(2) and 0.35 (15%) in CCSD(T). So ωB97M-V missed our pass mark (0.5 eV and 15%). On the 26 reactions by which the slabs' methods were checked, the mean absolute error was 0.72 eV (21% of the mean size) in ωB97M-V, 0.85 (25%) in ωB97M(2) and 0.32 (9.4%) in CCSD(T). On the 3 that burn ligands, the mean absolute error was 1.68 eV (2.7% of the mean size) in ωB97M-V, 1.68 (2.7%) in ωB97M(2) and 0.32 (2.1%) in CCSD(T) (on the 1 that gave a value). No scored case had Rh or Ir.", "enthalpy_at_25_°C_eV": {"CCSD(T)": -0.43, "ωB97M-V": -1.05, "ωB97M(2)": 0.05}}}, "doses": [{"dose": "MoCp(CO)2(NO)", "sum": "MoCp(CO)2(NO)(g) → Mo(s) + 5/6 CpH(g) + 17/6 CO(g) + N* + 1/6 O*", "steps": [{"step": "MoCp(CO)2(NO)(g) → MoCp(CO)2(NO)*", "rev-vdW-DF2": [-5.49, 0.0, 3.7, 3.7, 3.6], "r²SCAN+rVV10": [-6.23, 0.0, 3.7, 3.7, 3.6], "optB88-vdW": [-5.32, 0.0, 3.7, 3.7, 3.6], "RPBE": [-2.65, 0.0, 3.7, 3.7, 3.6]}, {"step": "MoCp(CO)2(NO)* → MoCp(CO)(NO)* + CO*", "rev-vdW-DF2": [-0.3, 0.13, 11.9, 12.2, 12.3], "r²SCAN+rVV10": [-0.21, 0.14, 11.8, 12.0, 12.2], "optB88-vdW": [-0.26, 0.12, 12.0, 12.3, 12.4], "RPBE": [-0.59, 0.08, 12.5, 12.6, 12.7], "bonds_at_the_saddle": "Mo–C 2.63 Å", "log10_prefactor": 13.3}, {"step": "MoCp(CO)(NO)* → MoCp(NO)* + CO*", "note": "In DFT further bonds parted beyond its top.", "rev-vdW-DF2": [0.17, 0.17, 12.2, 12.2, 12.3], "r²SCAN+rVV10": [0.11, 0.11, 12.9, 12.8, 12.7], "optB88-vdW": [0.23, 0.26, 10.8, 11.1, 11.3], "RPBE": [0.29, 0.55, 7.7, 8.5, 9.1], "bonds_at_the_saddle": "Mo–C 2.60 Å", "log10_prefactor": 13.7}, {"step": "MoCp(NO)* → Mo(Cp)* + NO*", "note": "Its top isn't a converged saddle, but is held where a learned potential's was.", "rev-vdW-DF2": [-0.72, 0.23, 10.3, 10.6, 10.8], "r²SCAN+rVV10": [-0.69, 0.35, 9.0, 9.6, 9.9], "optB88-vdW": [-0.7, 0.33, 9.3, 9.8, 10.1], "RPBE": [-0.93, 0.37, 8.9, 9.4, 9.8], "log10_prefactor": 12.6}, {"step": "Mo(Cp)* → Mo* + (Cp)*", "times": "5/6", "note": "Its top is the highest of several saddles.", "rev-vdW-DF2": [0.5, 1.16, 1.1, 3.0, 4.4], "r²SCAN+rVV10": [0.59, 1.23, 0.3, 2.4, 3.9], "optB88-vdW": [0.47, 1.19, 0.7, 2.7, 4.2], "RPBE": [0.7, 1.56, -3.2, -0.5, 1.4], "bonds_at_the_saddle": "Mo–C 3.16 Å", "log10_prefactor": 13.2}, {"step": "Mo(Cp)* → Mo(cyclo[CCHCHCHCH])* + H*", "times": "1/6", "rev-vdW-DF2": [0.25, 1.21, 1.3, 3.3, 4.7], "r²SCAN+rVV10": [0.19, 1.29, 0.4, 2.6, 4.1], "optB88-vdW": [0.32, 1.26, 0.8, 2.8, 4.3], "RPBE": [0.67, 1.32, 0.1, 2.3, 3.9], "bonds_at_the_saddle": "C–H 1.67 Å", "log10_prefactor": 14.0}, {"step": "Mo(cyclo[CCHCHCHCH])* → Mo* + cyclo[CCHCHCHCH]*", "times": "1/6", "rev-vdW-DF2": [0.21, 0.76, 4.9, 6.3, 7.2], "r²SCAN+rVV10": [0.27, 0.83, 4.1, 5.6, 6.7], "optB88-vdW": [0.18, 0.75, 5.0, 6.3, 7.3], "RPBE": [0.13, 0.78, 4.6, 6.0, 7.0], "bonds_at_the_saddle": "Mo–C 2.76 Å", "log10_prefactor": 12.9}, {"step": "cyclo[CCHCHCHCH]* → cyclo[CCCHCHCH]* + H*", "times": "1/6", "rev-vdW-DF2": [-0.74, 0.36, 10.8, 11.1, 11.4], "r²SCAN+rVV10": [-0.84, 0.35, 10.9, 11.2, 11.5], "optB88-vdW": [-0.61, 0.53, 8.9, 9.6, 10.1], "RPBE": [-0.52, 0.62, 8.0, 8.9, 9.5], "bonds_at_the_saddle": "C–H 1.45 Å", "log10_prefactor": 14.3}, {"step": "cyclo[CCCHCHCH]* → CHCHCHCC*", "times": "1/6", "rev-vdW-DF2": [-0.28, 0.9, 4.4, 6.0, 7.1], "r²SCAN+rVV10": [-0.32, 0.9, 4.4, 6.0, 7.1], "optB88-vdW": [-0.26, 0.94, 3.9, 5.6, 6.8], "RPBE": [-0.19, 0.99, 3.4, 5.2, 6.4], "bonds_at_the_saddle": "C–C 1.89 Å", "log10_prefactor": 13.9}, {"step": "CHCHCHCC* → CCHCHCC* + H*", "times": "1/6", "rev-vdW-DF2": [-0.03, 0.69, 7.7, 8.7, 9.4], "r²SCAN+rVV10": [-0.03, 0.73, 7.2, 8.3, 9.1], "optB88-vdW": [0.03, 0.77, 6.8, 8.0, 8.8], "RPBE": [0.04, 0.73, 7.3, 8.3, 9.1], "bonds_at_the_saddle": "C–H 1.63 Å", "log10_prefactor": 14.8}, {"step": "CCHCHCC* → CHCC* + CHC*", "times": "1/6", "rev-vdW-DF2": [-0.33, 1.19, 2.0, 4.1, 5.5], "r²SCAN+rVV10": [-0.54, 1.13, 2.6, 4.6, 6.0], "optB88-vdW": [-0.25, 1.29, 0.9, 3.1, 4.7], "RPBE": [-0.26, 1.32, 0.6, 2.9, 4.5], "bonds_at_the_saddle": "C–C 1.85 Å", "log10_prefactor": 14.5}, {"step": "CHCC* → CCC* + H*", "times": "1/6", "rev-vdW-DF2": [0.58, 1.24, 0.6, 2.7, 4.2], "r²SCAN+rVV10": [0.55, 1.25, 0.6, 2.7, 4.2], "optB88-vdW": [0.56, 1.3, -0.1, 2.2, 3.7], "RPBE": [0.61, 1.38, -0.8, 1.5, 3.2], "bonds_at_the_saddle": "C–H 1.56 Å", "log10_prefactor": 13.6}, {"step": "CCC* → C2* + C*", "times": "1/6", "rev-vdW-DF2": [-1.1, 0.71, 5.5, 6.8, 7.7], "r²SCAN+rVV10": [-1.14, 0.76, 5.0, 6.4, 7.4], "optB88-vdW": [-1.02, 0.68, 5.9, 7.1, 8.0], "RPBE": [-1.04, 0.64, 6.3, 7.4, 8.2], "bonds_at_the_saddle": "C–C 1.97 Å", "log10_prefactor": 13.1}, {"step": "CHC* → C2* + H*", "times": "1/6", "rev-vdW-DF2": [-0.3, 0.45, 9.4, 10.1, 10.6], "r²SCAN+rVV10": [-0.37, 0.44, 9.4, 10.1, 10.6], "optB88-vdW": [-0.32, 0.48, 9.1, 9.8, 10.3], "RPBE": [-0.32, 0.45, 9.3, 10.0, 10.5], "bonds_at_the_saddle": "C–H 1.50 Å", "log10_prefactor": 14.0}, {"step": "(Cp)* + H* → CpH*", "times": "5/6", "rev-vdW-DF2": [0.65, 1.07, 1.7, 3.5, 4.8], "r²SCAN+rVV10": [0.7, 1.15, 0.9, 2.8, 4.2], "optB88-vdW": [0.69, 1.2, 0.4, 2.4, 3.8], "RPBE": [0.8, 1.33, -1.1, 1.2, 2.8], "bonds_at_the_saddle": "C–H 1.50 Å", "log10_prefactor": 12.9}, {"step": "CpH* → CpH(g)", "times": "5/6", "rev-vdW-DF2": [2.31, 2.31, -6.6, -2.4, 0.6], "r²SCAN+rVV10": [2.59, 2.59, -9.6, -4.8, -1.5], "optB88-vdW": [2.22, 2.22, -5.7, -1.6, 1.2], "RPBE": [1.0, 1.0, 7.3, 9.1, 10.4], "log10_prefactor": 17.9}, {"step": "C2* → 2 C*", "times": "1/3", "rev-vdW-DF2": [0.78, 2.05, -8.8, -5.0, -2.3], "r²SCAN+rVV10": [0.82, 2.1, -9.3, -5.4, -2.7], "optB88-vdW": [0.76, 1.94, -7.6, -4.0, -1.5], "RPBE": [0.76, 1.92, -7.4, -3.8, -1.3], "bonds_at_the_saddle": "C–C 3.21 Å", "log10_prefactor": 13.1}, {"step": "NO* → N* + O*", "rev-vdW-DF2": [-2.73, 0.11, 12.0, 12.2, 12.3], "r²SCAN+rVV10": [-2.89, 0.16, 11.5, 11.7, 11.9], "optB88-vdW": [-2.76, 0.09, 12.2, 12.4, 12.5], "RPBE": [-2.48, 0.09, 12.1, 12.3, 12.4], "bonds_at_the_saddle": "N–O 1.64 Å", "log10_prefactor": 13.1}, {"step": "C* + O* → CO*", "times": "5/6", "rev-vdW-DF2": [0.9, 1.55, -2.9, -0.1, 1.9], "r²SCAN+rVV10": [0.99, 1.65, -4.0, -1.0, 1.2], "optB88-vdW": [0.9, 1.55, -3.0, -0.1, 1.9], "RPBE": [0.62, 1.44, -1.8, 0.8, 2.7], "bonds_at_the_saddle": "C–O 1.76 Å", "log10_prefactor": 13.5}, {"step": "CO* → CO(g)", "times": "17/6", "rev-vdW-DF2": [2.03, 2.03, -5.0, -1.3, 1.3], "r²SCAN+rVV10": [2.18, 2.18, -6.6, -2.6, 0.1], "optB88-vdW": [1.92, 1.92, -3.8, -0.3, 2.1], "RPBE": [1.42, 1.42, 1.5, 4.0, 5.8], "log10_prefactor": 16.6}, {"step": "Mo* → Mo(s)", "reaction_energy_eV": {"rev-vdW-DF2": -0.21, "r²SCAN+rVV10": -0.24, "optB88-vdW": -0.19, "RPBE": -0.17}}]}, {"dose": "N2H4", "sum": "1/12 N2H4(g) + N* + 1/6 O* → 7/12 N2(g) + 1/6 H2O(g)", "steps": [{"step": "N2H4(g) → N2H4*", "times": "1/12", "rev-vdW-DF2": [-1.47, 0.0, 5.2, 5.1, 5.1], "r²SCAN+rVV10": [-1.61, 0.0, 5.2, 5.1, 5.1], "optB88-vdW": [-1.46, 0.0, 5.2, 5.1, 5.1], "RPBE": [-0.7, 0.0, 5.2, 5.1, 5.1]}, {"step": "N2H4* → 2 NH2*", "times": "1/12", "rev-vdW-DF2": [-2.86, 0.26, 11.2, 11.6, 11.9], "r²SCAN+rVV10": [-3.1, 0.33, 10.4, 11.0, 11.3], "optB88-vdW": [-2.92, 0.22, 11.6, 11.9, 12.2], "RPBE": [-2.84, 0.28, 11.0, 11.5, 11.8], "bonds_at_the_saddle": "N–N 1.74 Å", "log10_prefactor": 13.9}, {"step": "NH2* + O* → NH* + OH*", "times": "1/6", "rev-vdW-DF2": [0.34, 0.78, 5.8, 7.0, 7.8], "r²SCAN+rVV10": [0.36, 0.83, 5.3, 6.6, 7.5], "optB88-vdW": [0.38, 0.8, 5.5, 6.8, 7.6], "RPBE": [0.37, 0.75, 6.1, 7.2, 8.1], "bonds_at_the_saddle": "N–H 1.37 Å, H–O 1.22 Å", "log10_prefactor": 13.8}, {"step": "NH* + O* → OH* + N*", "times": "1/6", "rev-vdW-DF2": [0.25, 0.59, 7.8, 8.8, 9.4], "r²SCAN+rVV10": [0.23, 0.61, 7.6, 8.5, 9.2], "optB88-vdW": [0.23, 0.6, 7.7, 8.6, 9.3], "RPBE": [0.0, 0.45, 9.4, 10.0, 10.4], "bonds_at_the_saddle": "N–H 1.28 Å, H–O 1.29 Å", "log10_prefactor": 13.9}, {"step": "2 OH* → H2O* + O*", "times": "1/6", "rev-vdW-DF2": [0.44, 0.44, 8.8, 9.7, 10.4], "r²SCAN+rVV10": [0.56, 0.56, 7.6, 8.7, 9.5], "optB88-vdW": [0.51, 0.51, 8.1, 9.1, 9.9], "RPBE": [0.54, 0.54, 7.8, 8.9, 9.7], "bonds_at_the_saddle": "O–H 1.13 Å, H–O 1.32 Å", "log10_prefactor": 13.6}, {"step": "H2O* → H2O(g)", "times": "1/6", "rev-vdW-DF2": [0.77, 0.77, 7.4, 8.6, 9.5], "r²SCAN+rVV10": [0.89, 0.89, 6.1, 7.6, 8.6], "optB88-vdW": [0.77, 0.77, 7.4, 8.7, 9.5], "RPBE": [0.41, 0.41, 11.2, 11.8, 12.2], "log10_prefactor": 15.4}, {"step": "2 N* → N2*", "times": "7/12", "rev-vdW-DF2": [1.75, 1.91, -6.9, -3.4, -0.9], "r²SCAN+rVV10": [1.78, 1.98, -7.8, -4.1, -1.5], "optB88-vdW": [1.78, 1.94, -7.2, -3.7, -1.1], "RPBE": [1.71, 1.89, -6.8, -3.3, -0.8], "bonds_at_the_saddle": "N–N 1.68 Å", "log10_prefactor": 13.3}, {"step": "N2* → N2(g)", "times": "7/12", "rev-vdW-DF2": [1.41, 1.41, 1.6, 4.1, 5.9], "r²SCAN+rVV10": [1.54, 1.54, 0.1, 2.9, 4.9], "optB88-vdW": [1.26, 1.26, 3.2, 5.4, 7.0], "RPBE": [0.43, 0.43, 12.0, 12.7, 13.1], "log10_prefactor": 16.5}]}]}, "competing_reactions": {"fastest_steps_of_each_reactant_and_ligand": {"MoCp(CO)2(NO)*": [{"step": "MoCp(CO)2(NO)* → MoCp(CO)2* + NO*", "rev-vdW-DF2": [-0.22, 0.07, 12.1, 12.3, 12.3], "r²SCAN+rVV10": [-0.18, 0.16, 11.2, 11.5, 11.7], "optB88-vdW": [-0.05, 0.06, 12.3, 12.4, 12.4], "RPBE": [-0.01, 0.0, 13.0, 13.0, 13.0], "bonds_at_the_saddle": "Mo–N 2.66 Å", "log10_prefactor": 12.9}, {"step": "MoCp(CO)2(NO)* → MoCp(CO)(NO)* + CO*", "values": "as above"}, {"step": "MoCp(CO)2(NO)* → Mo(CO)2(NO)* + (Cp)*", "rev-vdW-DF2": [-0.18, 0.75, 6.4, 7.7, 8.6], "r²SCAN+rVV10": [-0.22, 0.84, 5.5, 6.9, 8.0], "optB88-vdW": [-0.19, 0.71, 6.8, 8.0, 8.9], "RPBE": [-0.38, 0.65, 7.5, 8.6, 9.4], "bonds_at_the_saddle": "Mo–C 3.21 Å", "log10_prefactor": 14.3}, {"step": "MoCp(CO)2(NO)* → MoCp(CO)2(NO)(g)", "rev-vdW-DF2": [5.49, 5.49, -38.6, -28.3, -21.1], "r²SCAN+rVV10": [6.23, 6.23, -46.5, -34.8, -26.7], "optB88-vdW": [5.32, 5.32, -36.8, -26.8, -19.8], "RPBE": [2.65, 2.65, -8.4, -3.4, 0.1], "log10_prefactor": 19.9}], "N2H4*": [{"step": "N2H4* → 2 NH2*", "values": "as above"}, {"step": "N2H4* → NH2NH* + H*", "rev-vdW-DF2": [-1.15, 0.46, 9.6, 10.2, 10.6], "r²SCAN+rVV10": [-1.28, 0.47, 9.5, 10.1, 10.5], "optB88-vdW": [-1.17, 0.5, 9.2, 9.9, 10.3], "RPBE": [-1.06, 0.57, 8.4, 9.2, 9.7], "bonds_at_the_saddle": "N–H 1.32 Å", "log10_prefactor": 14.2}, {"step": "N2H4* → N2H4(g)", "rev-vdW-DF2": [1.47, 1.47, 1.8, 4.4, 6.2], "r²SCAN+rVV10": [1.61, 1.61, 0.4, 3.3, 5.2], "optB88-vdW": [1.46, 1.46, 2.0, 4.6, 6.3], "RPBE": [0.7, 0.7, 10.1, 11.2, 12.0], "log10_prefactor": 17.4}], "(Cp)*": [{"step": "(Cp)* → cyclo[CCHCHCHCH]* + H*", "rev-vdW-DF2": [-0.03, 0.94, 4.0, 5.5, 6.6], "r²SCAN+rVV10": [-0.14, 0.99, 3.5, 5.1, 6.2], "optB88-vdW": [0.03, 1.03, 3.1, 4.8, 5.9], "RPBE": [0.1, 1.05, 2.9, 4.6, 5.8], "bonds_at_the_saddle": "C–H 1.58 Å", "log10_prefactor": 13.8}], "CO*": [{"step": "CO* → C* + O*", "rev-vdW-DF2": [-0.9, 0.64, 6.4, 7.5, 8.3], "r²SCAN+rVV10": [-0.99, 0.66, 6.3, 7.4, 8.2], "optB88-vdW": [-0.9, 0.64, 6.4, 7.5, 8.3], "RPBE": [-0.62, 0.81, 4.6, 6.0, 7.0], "bonds_at_the_saddle": "C–O 1.76 Å", "log10_prefactor": 13.2}, {"step": "CO* → CO(g)", "values": "as above"}], "NO*": [{"step": "NO* → N* + O*", "values": "as above"}, {"step": "NO* → NO(g)", "rev-vdW-DF2": [3.55, 3.55, -20.4, -13.9, -9.4], "r²SCAN+rVV10": [3.61, 3.61, -21.1, -14.5, -9.9], "optB88-vdW": [3.48, 3.48, -19.7, -13.3, -8.9], "RPBE": [2.7, 2.7, -11.4, -6.4, -3.0], "log10_prefactor": 17.3}]}, "the_precursor_alone": {"about": "One dose and purge of the precursor on the clean face at 400 °C, in rev-vdW-DF2's simulation.", "gases_given_off_less_taken_up_per_nm2": {"CO(g)": 5.7, "H2(g)": 5.6, "MoCp(CO)2(NO)(g)": -2.4, "N2(g)": 0.95, "HCN(g)": 0.46, "CpH(g)": 0.023}, "left_on_each_nm2": {"C2*": 5.2, "O*": 1.4, "Mo*": 0.97}, "one_of_its_routes": "MoCp(CO)2(NO)(g) → Mo(s) + 3 CO(g) + 5/2 H2(g) + 1/2 N2(g) + 2 C2*", "steps": [{"step": "MoCp(CO)2(NO)(g) → MoCp(CO)2(NO)*", "values": "as above"}, {"step": "MoCp(CO)2(NO)* → MoCp(CO)(NO)* + CO*", "values": "as above"}, {"step": "MoCp(CO)(NO)* → MoCp(NO)* + CO*", "values": "as above"}, {"step": "MoCp(NO)* → Mo(Cp)* + NO*", "values": "as above"}, {"step": "Mo(Cp)* → Mo(cyclo[CCHCHCHCH])* + H*", "values": "as above"}, {"step": "Mo(cyclo[CCHCHCHCH])* → Mo* + cyclo[CCHCHCHCH]*", "values": "as above"}, {"step": "cyclo[CCHCHCHCH]* → cyclo[CCCHCHCH]* + H*", "values": "as above"}, {"step": "cyclo[CCCHCHCH]* → CHCHCHCC*", "values": "as above"}, {"step": "CHCHCHCC* → CCHCHCC* + H*", "values": "as above"}, {"step": "CCHCHCC* → CHCC* + CHC*", "values": "as above"}, {"step": "CHCC* → CCC* + H*", "values": "as above"}, {"step": "CCC* → C2* + C*", "values": "as above"}, {"step": "CHC* → C2* + H*", "values": "as above"}, {"step": "NO* → N* + O*", "values": "as above"}, {"step": "C* + O* → CO*", "values": "as above"}, {"step": "CO* → CO(g)", "times": "3", "values": "as above"}, {"step": "2 H* → H2*", "times": "5/2", "rev-vdW-DF2": [0.9, 1.0, 2.9, 4.7, 6.0], "r²SCAN+rVV10": [1.05, 1.12, 1.6, 3.7, 5.1], "optB88-vdW": [0.91, 1.03, 2.6, 4.5, 5.8], "RPBE": [0.9, 1.0, 2.9, 4.7, 6.0], "bonds_at_the_saddle": "H–H 1.21 Å", "log10_prefactor": 13.5}, {"step": "H2* → H2(g)", "times": "5/2", "rev-vdW-DF2": [0.22, 0.22, 12.4, 12.7, 12.9], "r²SCAN+rVV10": [0.3, 0.3, 11.6, 12.0, 12.3], "optB88-vdW": [0.19, 0.19, 12.8, 13.0, 13.1], "RPBE": [0.03, 0.03, 13.0, 13.1, 13.1], "log10_prefactor": 14.7}, {"step": "2 N* → N2*", "times": "1/2", "values": "as above"}, {"step": "N2* → N2(g)", "times": "1/2", "values": "as above"}, {"step": "Mo* → Mo(s)", "values": "as above"}]}, "by_thermodynamics": {"about": "Each reactant's most favourable overall reaction by itself or with the film, whatever its rate, among the calculated solids and this network's gases, by rev-vdW-DF2's free energy at 300 °C.", "MoCp(CO)2(NO)": {"reaction": "33/2 Mo(s) + MoCp(CO)2(NO)(g) → 7 Mo2C(s) + Mo2N(s) + 3/2 MoO2(s) + 5/2 H2(g)", "electronic energy, and free energy at 200, 300 and 400 °C with each gas at 1 bar, in eV": {"rev-vdW-DF2": [-10.91, -11.78, -11.79, -11.84], "r²SCAN+rVV10": [-10.81, -11.68, -11.7, -11.74], "optB88-vdW": [-10.86, -11.73, -11.75, -11.79], "RPBE": [-6.62, -7.49, -7.5, -7.54]}, "agreement": "The functionals agree on the sign at 300 °C, where they differ by up to 4.29 eV, or 40% of its mean size."}, "N2H4": {"reaction": "4 Mo(s) + N2H4(g) → 2 Mo2N(s) + 2 H2(g)", "electronic energy, and free energy at 200, 300 and 400 °C with each gas at 1 bar, in eV": {"rev-vdW-DF2": [-2.49, -3.43, -3.52, -3.62], "r²SCAN+rVV10": [-2.29, -3.23, -3.32, -3.42], "optB88-vdW": [-2.59, -3.53, -3.63, -3.73], "RPBE": [-1.28, -2.22, -2.32, -2.42]}, "agreement": "The functionals agree on the sign at 300 °C, where they differ by up to 1.31 eV, or 41% of its mean size."}}, "decomposition_in_the_gas": {"method": "Single points in Gaussian bases in our DFT code, on PBE0-D3(BJ) structures, for the single steps that a search with the learned potential OrbMol-v2 found likeliest. Saddles have transition-state theory's rates, and bonds that break without one a ceiling, from rejoining at every collision. The rates are for 10 Pa of the vapour in 100 Pa of N2, and are forward ones alone, so less is lost where the products rejoin. Surfaces, chains and routes of several steps aren't counted, and can be far faster. Against 5 measured rates of silanes' and aluminium alkyls' eliminations at high pressure, the rates were off by a mean factor of 18.1 in ωB97M-V, 19.8 in PBE0-D3(BJ) and 86.0 in r²SCAN-D4. As free-energy barriers, in ωB97M-V, 8 differences between them of over 0.2 eV (0.68 on average) were 29% off, and 100% had the right sign. So ωB97M-V missed our pass mark (tenfold, with differences under 50% off and 85% right in sign). No transition metal's rate was checked, nor the slowing at low pressure. These rates aren't in the simulation.", "MoCp(CO)2(NO)": {"fastest_at_400_°C": "MoCp(CO)2(NO) → MoCp(CO)(NO) + CO", "log10 of a ceiling on the calculated channels' forward rate per second at 200, 300 and 400 °C": {"ωB97M-V": [-3.8, 0.0, 2.7], "PBE0-D3(BJ)": [-7.1, -2.7, 0.4], "r²SCAN-D4": [-8.1, -3.5, -0.3], "ωB97M(2)": [-5.1, -1.0, 1.8], "CCSD(T)": [-4.5, -0.5, 2.2]}}, "N2H4": {"fastest_at_400_°C": "N2H4 → 2 NH2", "doubts": ["The total lacks N2H4 → NHNH + H2, which has no rate but may be faster."], "log10 of a ceiling on the calculated channels' forward rate per second at 200, 300 and 400 °C": {"ωB97M-V": [-16.7, -11.6, -8.0], "PBE0-D3(BJ)": [-16.1, -11.1, -7.6], "r²SCAN-D4": [-13.5, -9.0, -5.9], "ωB97M(2)": [-16.8, -11.7, -8.1], "CCSD(T)": [-15.6, -10.7, -7.3]}}}}, "simulated_growth": {"about": "Simulated every 25 °C. Growth is the metal's atoms a nm² in the last cycle, and counts from 0.15. It's unlimited, as in chemical vapour deposition, if it's over 30 or if a dose of the precursor by itself still deposits over a quarter as much after 200 to 1,900 s of it, on the shared steps, which lack any traps or routes that this cycle's add. That deposit may then still be changing, by tenfold or more. What one reactant deposits otherwise is named at about that share, and etching is a net loss of the metal. Such rates assume an endless supply of gas. Self-limited growth needn't be saturated, since the cycle may clear the residues that stop a reactant by itself. A window is where growth is self-limited, the metal's share of the deposit is within 9 at.% of the film's, the precursor doesn't go on depositing with its residues, and no foreign solid is named. One is named only if it's favoured at the end of every dose (in unlimited growth, of the precursor's), among the elements and the incomplete set of compounds, nearly all binary, that were calculated. The face also has to hold over one atom a nm² of each of its foreign elements, even if only in whole ligands, so a solid may be favoured within a window too. Of several, the one that gains most for each of its atoms is named, though another may be more stable. All four functionals put every checked deposition from a halide, a carbonyl or RuO4 too far uphill, by about half of its enthalpy's mean size, so a lack of growth, or etching, may be false even where they agree.", "doubt": "As the precursor lands, a ligand already lets go of much of its hold on the metal, so its binding includes that, and its first barriers aren't those of the whole molecule. Whether a search finds such a form is partly chance, and can make similar precursors' binding differ by over 2 eV. The precursor's carbon has no sink in the model's main runs, so any that stays shuts the face, and limits the growth by assumption. A lack of deposition by the precursor alone, or a window's upper end, is therefore no sign that it's stable. In the other limit, if its carbon can also become graphite with no barrier, which may be too easy, the precursor alone first goes on depositing at 300 °C in rev-vdW-DF2. Only bare C atoms and chains become graphite, so any other fragments can jam the face, and delay that by over 100 K. Near or below the simulated amounts of N*, DFT's layers rebuild the face or react, so their saturation is unsure, and a real face may go on reacting.", "rev-vdW-DF2": {"outcomes": {"50 to 200 °C": "no growth of Mo, with solid C favoured", "225 to 300 °C": "no growth of Mo, with solid MoC favoured", "325 to 400 °C": "no growth of Mo, with solid Mo2C favoured", "425 to 475 °C": "no growth of Mo, with solid MoC favoured", "500 to 650 °C": "no growth of Mo, with solid Mo2C favoured"}, "°C": [100, 150, 200, 250, 300, 350, 400], "Mo in a cycle": [0, 0, 0, 0, 0, 0, 0], "Mo from the precursor alone, with no sink for its carbon": [0, 0, 0.0085, 0.009, 0, 0, 0], "Mo from the precursor alone, if its residues can form solids, and its carbon graphite, with no barrier": [0, 0, 0.024, 0, 0.17, 1.3, 2.0], "C left in broken ligands by its first dose": [1.1, 5.2, 7.1, 7.9, 8.4, 10, 10], "at_400_°C_where_the_cycles_give_no_growth": {"left_on_each_nm2": {"N*": 6.9, "C2*": 5.0, "O*": 1.6, "Mo*": 0.97}, "most_limiting_step": "The face is still slowly filling with C, of which the doses remove less than they bring."}}, "r²SCAN+rVV10": {"outcomes": {"50 to 225 °C": "no growth of Mo, with solid C favoured", "250 to 275 °C": "no growth of Mo, with solid MoC favoured", "300 to 400 °C": "no growth of Mo, with solid MoO2 favoured", "425 to 525 °C": "no growth of Mo, with solid MoC favoured", "550 to 650 °C": "no growth of Mo, with solid Mo2C favoured"}, "°C": [100, 150, 200, 250, 300, 350, 400], "Mo in a cycle": [0, 0, 0, 0, 0, 0, 0], "Mo from the precursor alone, with no sink for its carbon": [0.013, 0, 0, 0, 0, 0, 0], "Mo from the precursor alone, if its residues can form solids, and its carbon graphite, with no barrier": [0.013, 0, 0.025, 0.01, 0.014, 7.9, 46], "C left in broken ligands by its first dose": [0.3, 3.6, 5.0, 8.2, 7.8, 8.5, 9.7], "at_400_°C_where_the_cycles_give_no_growth": {"left_on_each_nm2": {"N*": 8.2, "C2*": 4.7, "O*": 2.4, "Mo*": 0.56}, "most_limiting_step": "The face is still slowly filling with C, of which the doses remove less than they bring."}}, "optB88-vdW": {"outcomes": {"50 to 200 °C": "no growth of Mo, with solid C favoured", "225 to 275 °C": "no growth of Mo, with solid MoC favoured", "300 to 375 °C": "no growth of Mo, with solid MoO2 favoured", "400 to 450 °C": "no growth of Mo, with solid MoC favoured", "475 to 600 °C": "no growth of Mo, with solid Mo2C favoured", "625 to 650 °C": "self-limited growth, with solid Mo2C favoured"}, "°C": [100, 150, 200, 250, 300, 350, 400], "Mo in a cycle": [0, 0, 0, 0, 0, 0, 0], "Mo from the precursor alone, with no sink for its carbon": [0.012, 0, 0.013, 0, 0, 0, 0], "Mo from the precursor alone, if its residues can form solids, and its carbon graphite, with no barrier": [0.013, 0, 0.04, 0.35, 5.1, 37, 180], "C left in broken ligands by its first dose": [0.48, 5.0, 6.2, 7.7, 8.3, 9.1, 9.1], "at_400_°C_where_the_cycles_give_no_growth": {"left_on_each_nm2": {"N*": 7.5, "C2*": 4.7, "O*": 2.2, "Mo*": 1.2}, "most_limiting_step": "The face is still slowly filling with C, of which the doses remove less than they bring."}}, "RPBE": {"outcomes": {"50 to 175 °C": "no growth of Mo, with solid C favoured", "200 to 550 °C": "no growth of Mo, with solid Mo2C favoured", "575 to 650 °C": "self-limited growth, with solid Mo2C favoured"}, "°C": [100, 150, 200, 250, 300, 350, 400], "Mo in a cycle": [0.0094, 0, 0, 0, 0, 0, 0.011], "Mo from the precursor alone, with no sink for its carbon": [0.0064, 0, 0, 0, 0, 0, 0.023], "Mo from the precursor alone, if its residues can form solids, and its carbon graphite, with no barrier": [0.0074, 0.015, 0.01, 0, 0, 0, 0.23], "C left in broken ligands by its first dose": [0.04, 2.2, 8.6, 7.8, 7.8, 8.2, 8.5], "at_400_°C_where_the_cycles_give_no_growth": {"left_on_each_nm2": {"C2*": 5.8, "N*": 4.0, "Mo*": 1.9, "C*": 0.068}, "most_limiting_step": "HCN* → HCN(g), in the dose and purge of N2H4. Its barrier on the bare face is 1.91 eV. Made ten times faster both ways, it raises the growth a few cycles later from 0.011 to 0.022, the most of 42 tried that pile up no residue. Over the last 20 of 200 more cycles the mean growth is 0.023 with that haste, and 0.011 without."}}, "rev-vdW-DF2, if every adsorbate crowds every other": {"50 to 150 °C": "no growth of Mo, with solid C favoured", "175 to 200 °C": "no growth of Mo, with solid MoC favoured", "225 to 250 °C": "no growth of Mo, with solid C favoured", "275 to 450 °C": "no growth of Mo, with solid MoC favoured", "475 to 525 °C": "self-limited growth, with solid MoC favoured", "550 to 650 °C": "self-limited growth, with solid Mo2C favoured"}}, "one_simulated_cycle": {"about": "Cycle 100 of rev-vdW-DF2's simulation at 400 °C, on each nm². Only the largest amounts are given.", "doses": [{"dose": "MoCp(CO)2(NO)", "gases_given_off_less_taken_up": {"N2(g)": 0.13}, "left_after_its_purge": {"N*": 6.7, "C2*": 5.0, "O*": 1.6, "Mo*": 0.97}}, {"dose": "N2H4", "gases_given_off_less_taken_up": {"H2(g)": 19000, "N2H4(g)": -9500, "N2(g)": 9500, "NH3(g)": 0.0064}, "left_after_its_purge": {"N*": 6.9, "C2*": 5.0, "O*": 1.6, "Mo*": 0.97}}]}, "simulated_window_up_to_400_°C": {"rev-vdW-DF2": "none", "r²SCAN+rVV10": "none", "optB88-vdW": "none", "RPBE": "none", "agreement": "No functional has one.", "rev-vdW-DF2, if every adsorbate crowds every other": "none"}}